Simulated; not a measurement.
{"formula": "BaCuSi4O10", "space_group": "P4/ncc", "property": "dielectric response", "method": {"name": "r²SCAN finite displacements for the vibrations and the Born charges, by forces and Berry phases, and HSE06 perturbation theory for the electronic permittivity, at 0 K, in its magnetic order", "program": "dft", "known_error": "In our tests of this method on magnetic insulators in which HSE06 gave a value, most of them with a U, the electronic permittivity was typically 5% from the measured one (12 crystals, whose mean errors reached 10%), and the static one typically 7% (15, many measured at room temperature, whose mean errors reached 21%)."}, "notes": ["Perturbation theory here doesn't take r²SCAN with spin, so the electronic permittivity is HSE06's, on the same structure.", "The indices and the reflectance, at normal incidence, hold well below the gap and above the vibrations, and the polarisability is by Clausius and Mossotti's relation. A single permittivity is a mean over directions, and the single index and the reflectance follow from the mean electronic permittivity. The principal indices are listed lowest first, and the birefringence is their spread.", "Tensors have x along a and y in the plane of a and b, and a Born tensor is that of the atom at its site's listed position, with a row for each direction of the field. An element's sites are numbered in the structure's order.", "The listed frequencies are harmonic, at Γ and transverse, with each degenerate set given once. Stability away from Γ wasn't calculated.", "The remaining notes are on the crystal's structure and ground state.", "r²SCAN can choose the wrong magnetic order, or give one to a crystal that really has none."], "caution": "Some of these results are doubtful; see the notes after them.", "structure": {"origin_choice": 2, "cell": {"a": 7.452, "c": 16.291}, "sites": [["Ba", "4b", 0.75, 0.25, 0], ["Cu", "4c", 0.25, 0.25, 0.0954], ["Si", "16g", 0.016, 0.0629, 0.3455], ["O", "8f", 0.527, 0.473, 0.25], ["O", "16g", 0.0006, 0.2218, 0.8637], ["O", "16g", 0.0283, 0.1178, 0.0911]], "relaxed_in": "r²SCAN", "starting_structure": "a measured one from the Crystallography Open Database"}, "values": {"static_permittivity": 6.38, "electronic_permittivity": 2.57, "ionic_permittivity": 3.81, "refractive_index": 1.6, "principal_refractive_indices": [1.575, 1.616, 1.616], "birefringence": 0.041, "reflectance_below_the_gap": 0.054, "electronic_polarisability_Å3_per_formula_unit": 18.5, "static_permittivity_tensor": [[6.28, 0, 0], [0, 6.28, 0], [0, 0, 6.58]], "electronic_permittivity_tensor": [[2.61, 0, 0], [0, 2.61, 0], [0, 0, 2.48]], "born_charges_e": [{"site": "Ba", "mean": 2.68, "tensor": [[2.57, -0.05, 0], [0.05, 2.57, 0], [0, 0, 2.89]]}, {"site": "Cu", "mean": 1.75, "tensor": [[2.34, 0.03, 0], [-0.03, 2.34, 0], [0, 0, 0.57]]}, {"site": "Si", "mean": 3.38, "tensor": [[3.47, -0.02, -0.16], [0.14, 3.3, -0.13], [0.02, 0.05, 3.36]]}, {"site": "O1", "mean": -1.81, "tensor": [[-1.16, -0.1, 0.34], [-0.1, -1.16, 0.34], [0.32, 0.32, -3.09]]}, {"site": "O2", "mean": -1.89, "tensor": [[-1.31, 0.2, 0.25], [0.25, -3.11, -0.02], [0.2, -0.02, -1.26]]}, {"site": "O3", "mean": -1.69, "tensor": [[-1.95, -0.46, 0.14], [-0.36, -1.7, 0.42], [-0.02, 0.33, -1.42]]}], "infrared_active_frequencies_cm-1": [29, 42, 73, 80, 101, 134, 134, 171, 209, 231, 245, 285, 289, 315, 331, 352, 387, 415, 418, 422, 460, 473, 511, 535, 577, 588, 652, 752, 1000, 1010, 1027, 1059, 1079, 1110, 1171, 1204], "permittivity_that_each_adds": [0.47, 0.0, 0.0, 0.2, 0.84, 0.0, 0.38, 0.01, 0.1, 0.06, 0.03, 0.1, 0.0, 0.02, 0.0, 0.01, 0.0, 0.08, 0.01, 0.36, 0.21, 0.01, 0.03, 0.2, 0.05, 0.0, 0.11, 0.0, 0.21, 0.01, 0.0, 0.17, 0.02, 0.0, 0.01, 0.11], "other_optical_frequencies_cm-1": [31, 33, 37, 52, 60, 60, 64, 85, 87, 92, 95, 96, 98, 106, 117, 118, 122, 133, 133, 136, 144, 149, 156, 172, 199, 215, 220, 227, 233, 233, 246, 282, 287, 300, 303, 318, 318, 321, 324, 325, 333, 345, 347, 357, 369, 373, 373, 373, 382, 383, 388, 394, 403, 415, 416, 418, 419, 419, 425, 427, 441, 446, 456, 459, 463, 472, 520, 550, 553, 565, 590, 609, 653, 653, 653, 752, 752, 764, 764, 776, 782, 789, 970, 971, 993, 994, 1000, 1012, 1028, 1029, 1029, 1059, 1061, 1061, 1078, 1093, 1101, 1112, 1113, 1113, 1154, 1155, 1175, 1291], "highest_polar_longitudinal_frequency_cm-1": 1294}, "measured": ["Measured: refractive index 1.632 (at 589 nm, middle principal value).", "Measured: refractive index 1.633 (effenbergerite, at 589 nm, in the basal plane)."], "ground_state": {"method": "r²SCAN", "program": "dft", "energy_above_hull_meV_per_atom": 4, "magnetic_order": "ferromagnetic", "kind_of_order_is_decided_in_this_method": false}, "notes_on_the_results": {"notes": ["Of the 3.81 that the ions add to the mean permittivity, 0.84 comes from the vibration at 101 cm⁻¹ (kinetic energy 59% Ba and 27% O), 0.47 from that at 29 cm⁻¹ (78% O and 11% Cu) and 0.38 from that at 134 cm⁻¹ (53% Ba and 35% O). The polar vibrations' mean frequency, weighted by what each adds and taken over inverse squares, is 74 cm⁻¹.", "The lowest optical vibration's kinetic energy is 78% O and 11% Cu, and the highest one's 72% O and 28% Si.", "The lowest vibration at Γ, at 29 cm⁻¹, is too near zero to tell whether the crystal would distort.", "The structure's symmetry forbids piezoelectricity.", "For comparison, the crystal was relaxed again and calculated wholly in PBEsol, with a U of 7 eV on Cu. Its volume there is the same. Its gap on the k-mesh is then 2.61 eV. That gives a mean electronic permittivity of 2.84 and a static one of 6.67, with the lowest vibration at 30 cm⁻¹. That relaxation, and any run in PBEsol with phonons or Berry phases, count in this record's times, but not in its values.", "The remaining notes are on the crystal's structure and ground state.", "The magnetic order is undecided, since the lowest states are too close to rank with confidence.", "Without a U, the gap in r²SCAN of a compound with moments on an open d shell can be several times too narrow."]}, "run_times": {"this_property": ["r²SCAN finite-difference Γ-point phonons with their ground state (64 atoms, 16 k-points, spin-polarised): 14 min on 16 vCPUs (Intel Xeon).", "r²SCAN single point with Berry-phase polarisation, 28 runs (64 atoms, 32 k-points, spin-polarised): 19 s to 3.7 min each on 16 vCPUs, summing to 51 min.", "HSE06 single point (64 atoms, 8 k-points, spin-polarised): 58 s on 16 vCPUs (AMD EPYC).", "HSE06 DFPT permittivity and Born charges with their ground state (64 atoms, 8 k-points, further k-points of its own for the field's response, spin-polarised): 24 min on 32 vCPUs (Intel Xeon).", "PBEsol+U single point, 3 runs (64 atoms, spin-polarised): from 21 s (18 k-points) to 36 s (75 k-points) on 16 vCPUs (AMD EPYC), summing to 85 s.", "PBEsol+U search for the lowest filling of the orbitals (64 atoms, 4 k-points, spin-polarised, light settings): 6.0 min on 4 vCPUs (AMD EPYC).", "PBEsol+U relaxation (64 atoms, 18 k-points, spin-polarised, 5 steps): 41 s on 16 vCPUs (AMD EPYC).", "PBEsol+U single point with band energies, 2 runs (64 atoms, 75 k-points, spin-polarised): 55 s (bands at 16 k-points) and 66 s (bands at 18 k-points) on 16 vCPUs (AMD EPYC).", "PBEsol+U DFPT Γ-point phonons, permittivity and Born charges with their ground state (64 atoms, 16 k-points, further k-points of its own for the field's response, spin-polarised): 4.7 min on 16 vCPUs (AMD EPYC).", "Together these used 33 vCPU-hours."]}}